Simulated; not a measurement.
{"property": "binding of a point defect to a dislocation", "host": "BP", "host_structure": "zinc-blende", "dislocation": "30° Shockley partial", "burgers_vector": "1/6⟨112⟩, 1.85 Å long", "line": "⟨110⟩", "glide_plane": "{111}", "core": "P core", "form": "glide set, with its core atoms paired along the line", "defect": "In in place of B", "series": ["Substitutes for B, and its vacancy, at the 30° Shockley partial (P core) in BP, by defect", "In in place of B at the dislocations of BP, by dislocation"], "definition": "The defect's energy in the perfect crystal less that at its best place found at the core, each over the same cell without it, so that a positive value means attraction. The defect is defined by the atoms added and removed, and may take any shape. The main value has the Fermi level at the middle of each method's own gap, and on each side the charge that HSE06 makes stable there, among those found. The cores' own bands keep their filling.", "cell": "A periodic cell of 576 atoms, 12.8 Å long along the line, has two straight dislocations of opposite sign, joined by a ribbon of intrinsic stacking fault. Each lies 15 Å from the nearest other, and the cell was strained to cancel its mean stress, except along the line. The two cores are chemically unlike, and can carry opposite charges, which shifts each one's electrostatic potential. One dislocation takes the defect.", "method": "Plane-wave PAW DFT in our DFT code, at 0 K, with no vibrations or spin–orbit coupling. Every run has a cutoff of 330 eV (the middle of its fade, and below the program's default for many elements) and Gaussian smearing of 0.01 eV. r²SCAN relaxed the structures, at its own lattice. The values in HSE06 and a dielectric-dependent r²SCAN hybrid (11.4% exact exchange, which is 1/ε∞ in r²SCAN) are single points on those. Each supercell's energy follows our DFT code's search for lower electronic states, magnetic ones included. The reference is a perfect supercell of 576 atoms with the same length along the line. Forces are under 0.02 eV/Å, at the k-point (¼, ¼, ¼). Charged cells have Kumagai and Oba's correction, with r²SCAN's static permittivity (a mean of 8.8), and the two cells are aligned by the potential at the atoms farthest from the cores. A charge counts only where our own test finds its carriers bound to the defect, and not spread through the cell or along a core. A carrier that only a hybrid's own relaxation would trap is missed.", "search": "At the core the learned potential PET-MAD made 68 relaxations, from unlike sites and from random leaps. At each charge of the main search another learned potential relaxed 48 starts. DFT relaxed 12 structures: the lowest of those and some sites picked for their strain or bonding, and at other charges its own lowest and some with a bond opened. The perfect crystal was searched likewise, with 3 in DFT.", "known_errors": "This kind of calculation missed its small check against measurements. In Si, r²SCAN binds neutral O 44% and neutral B 90% more strongly than measured, and neutral Au 53% more weakly, though measurements average over sites. A weaker check of sites, mostly against images of nitride alloys, passed with 9 of 10: in eight cases in GaN, AlN and diamond (four from one experiment) r²SCAN puts the solute on the observed side of the core, as its size alone would, and in GaN it picks the dislocation that gathers more Al, but not the one that gathers more Mg. Binding energies in other hosts, and the charge levels, are unchecked. In 15 repeats, a cell with 1.8 times the atoms changed r²SCAN's binding by 0.025 eV (3%) on average, and by up to 0.08 eV (20%) for a charged dopant in GaAs. In 5, a longer line changed it by 0.016 eV (1%) on average. In 29 random cases, two searches from different seeds, one twice as wide and neither with exchanges of atoms, gave main values within 0.05 eV in 25. For a vacancy and an interstitial in SiC they differed by 0.6 and 0.7 eV (19 and 66%). In 6 cases the energy at some charge differed by over 0.1 eV, so the other charges and the levels are less sure. On 67 bindings in 14 semiconductors, r²SCAN in VASP differed by 0.024 eV (2%) on average, and at most by 0.18 eV (43%), for Cu in InP. That leaves out five in which VASP ended in another spin state, and those in which it gave no value. In 58 tests of r²SCAN, PBEsol and RPBE on small cells, these settings gave forces within 0.5% of those at 600 eV with the default cores.", "charge": {"at_the_core": 0, "in_the_perfect_crystal": 0}, "binding_energy_eV": {"r²SCAN": 1.46, "HSE06": 1.46, "dielectric-dependent r²SCAN hybrid": 1.48}, "agreement": "All find attraction. They span 0.02 eV, or 1% of their mean size.", "by_charge": {"+2": {"r²SCAN at the core": "leaves holes in a band", "r²SCAN in the perfect crystal": "leaves holes in a band"}, "0": {"r²SCAN at the core": "4 P at 2.34–2.37 Å, 0.0 μB", "r²SCAN in the perfect crystal": "4 P at 2.32 Å, 0.0 μB", "binding_eV": {"r²SCAN": 1.46, "HSE06": 1.46}}, "−1": {"r²SCAN at the core": "leaves electrons in a band", "r²SCAN in the perfect crystal": "not calculated"}, "−2": {"r²SCAN at the core": "4 P at 2.34–2.39 Å, 0.0 μB", "r²SCAN in the perfect crystal": "leaves electrons in a band"}}, "charge_levels": {"about": "Transitions between the charges that count, in eV above the perfect crystal's valence edge, so with no shallow, hydrogen-like ones. HSE06 has only the charges that r²SCAN makes stable in or near its gap, at the core or in the crystal. The core's are given only within the window in which the clean core stays neutral, as judged by the clean array's bands and by opening a bond to trap two carriers.", "r²SCAN": {"crystal's_gap": 1.42, "in_the_perfect_crystal": "none found", "window": [0.15, 1.15], "at_the_core": "none found", "binding_eV_with_the_Fermi_level_at_the_window's_ends": [1.46, 1.46]}, "HSE06": {"crystal's_gap": 1.96, "in_the_perfect_crystal": "none found", "window": [0.16, 1.68], "at_the_core": {"0/−2": 1.64}, "binding_eV_with_the_Fermi_level_at_the_window's_ends": [1.46, 1.54]}}, "by_place": {"about": "r²SCAN's binding at each unlike place that it relaxed, with the charge 0 there and in the perfect crystal.", "columns": ["x from the core's middle (Å)", "y", "the clean site's volume (% over the crystal's)", "nearest atoms", "binding (eV)"], "rows": [[0.4, 2.5, 7.0, "4 P at 2.34–2.37 Å", 1.46], [0.3, 2.5, 5.9, "4 P at 2.34–2.38 Å", 1.43], [-1.6, 0.0, 7.5, "4 P at 2.33–2.40 Å", 1.09], [1.5, 0.0, 7.2, "4 P at 2.32–2.40 Å", 0.97], [-6.5, -7.9, 0.0, "4 P at 2.32 Å", -0.01, "between the dislocations"], [0.9, -5.5, -3.3, "4 P at 2.30–2.31 Å", -0.87]]}, "structures_in_r²SCAN": {"about": "Of the main states. Atoms are given in Å from the guest, with z along the line, and at the core y normal to {111}. The crystal's nearest neighbours are 1.96 Å apart. A Löwdin charge depends on its basis, and suits only a comparison of the two places.", "clean_core": {"period_ang": 6.42, "in_6.42_ang_of_line": {"rings_of_3_4_5_or_7_atoms": {"5": 3}, "atoms_without_their_four_usual_neighbours": {"P bonded to 3 B and 1 P": 2}}, "shortest_and_longest_bonds_ang": {"B–P": [1.9, 2.08], "P–P": [2.35, 2.35]}, "least_and_greatest_bond_angle_deg": [92, 123]}, "at_the_core": {"ang_from_the_core's_middle": 2.5, "side": "away from the extra half-plane (stretched)", "clean_site's_Voronoi_volume_percent_over_the_crystal's": 7.0, "clean_site's_neighbours": {"P": 4}, "electron's_potential_energy_at_the_clean_site_over_the_far_atoms'_eV": -0.64, "nearest_atoms": "4 P at 2.34–2.37 Å", "ang_off_its_site": 0.14, "host_atoms_that_moved_over_0.3_bonds": 0, "Lowdin_charge_e": 0.24, "moment_added_to_the_cell_muB": 0.0, "atoms": ["In 0.00 0.00 0.00", "P 1.24 -0.67 -1.87", "P 1.26 -0.71 1.88", "P -2.21 -0.67 -0.52", "P 0.06 2.37 -0.17", "B -2.88 0.12 1.17", "B 0.09 0.05 3.18", "B 1.34 -2.58 -1.37", "B -0.90 2.81 1.43", "B 0.05 0.06 -3.37", "P -1.87 -0.55 2.78", "B 3.00 0.12 -1.59", "B 1.98 2.81 -0.07", "B -2.13 -2.59 -0.82", "B 3.02 0.10 1.71", "B -0.90 2.82 -1.84"]}, "in_the_perfect_crystal": {"nearest_atoms": "4 P at 2.32 Å", "ang_off_its_site": 0.01, "host_atoms_that_moved_over_0.3_bonds": 0, "Lowdin_charge_e": 0.24, "moment_added_to_the_cell_muB": 0.0, "relaxation_volume_from_the_cell's_pressure_ang3": 22.2, "atoms": ["In 0.00 0.00 0.00", "P 1.10 -0.78 -1.88", "P 1.10 -0.78 1.88", "P 0.01 2.32 0.00", "P -2.19 -0.78 0.00", "B 0.01 -0.01 -3.28", "B 0.01 -0.01 3.28", "B -2.86 -0.01 -1.64", "B -0.95 2.70 -1.64", "B -2.86 -0.01 1.64", "B -0.95 2.70 1.64", "B 1.91 2.70 0.00", "B -1.91 -2.70 0.00", "B 2.86 -0.01 -1.65", "B 2.86 -0.01 1.65", "B 0.96 -2.70 1.65", "B 0.96 -2.70 -1.65"]}}, "run_times": ["r²SCAN relaxation of the host alone in the dipole's cell, with a search for lower electronic states, in our DFT code (576 atoms): 23 s on one H100.", "a search of a defect's sites and shapes, with the learned potential PET-MAD, 2 runs (576 atoms): 278 to 385 s each on 16 vCPUs (AMD EPYC).", "r²SCAN relaxation of the defect in the dipole's cell, with a search for lower electronic states, in our DFT code, 12 runs (576 atoms): 19 to 47 s each on one H100.", "relaxations with a learned potential, and not DFT, 7 runs (576 atoms): 4 to 10 s each on one shared H100.", "r²SCAN relaxation of the host after the guest has left, in the dipole's cell, with a search for lower electronic states, in our DFT code (576 atoms): 22 s on one H100.", "HSE06 single point of the defect in the dipole's cell, with a search for lower electronic states, in our DFT code, 2 runs (576 atoms): 33 to 38 s each on one H100.", "HSE06 single point of the host alone in the dipole's cell, with a search for lower electronic states, in our DFT code (576 atoms): 33 s on one H100.", "r²SCAN relaxation of carriers that the clean core traps, in the dipole's cell, with a search for lower electronic states, in our DFT code, 2 runs (576 atoms): 20 to 26 s each on one H100.", "HSE06 single point of carriers that the clean core traps, in the dipole's cell, with a search for lower electronic states, in our DFT code (576 atoms): 36 s on one H100.", "dielectric-dependent r²SCAN hybrid single point of the defect in the dipole's cell, with a search for lower electronic states, in our DFT code (576 atoms): 41 s on one H100.", "dielectric-dependent r²SCAN hybrid single point of the host alone in the dipole's cell, with a search for lower electronic states, in our DFT code (576 atoms): 44 s on one H100.", "r²SCAN relaxation of the host alone in the perfect supercell, with a search for lower electronic states, in our DFT code (576 atoms): 20 s on one H100.", "r²SCAN relaxation of the defect in the perfect supercell, with a search for lower electronic states, in our DFT code, 3 runs (576 atoms): 20 to 23 s each on one H100.", "HSE06 single point of the defect in the perfect supercell, with a search for lower electronic states, in our DFT code (576 atoms): 33 s on one H100.", "HSE06 single point of the host alone in the perfect supercell, with a search for lower electronic states, in our DFT code (576 atoms): 32 s on one H100.", "dielectric-dependent r²SCAN hybrid single point of the defect in the perfect supercell, with a search for lower electronic states, in our DFT code (576 atoms): 42 s on one H100.", "dielectric-dependent r²SCAN hybrid single point of the host alone in the perfect supercell, with a search for lower electronic states, in our DFT code (576 atoms): 41 s on one H100."]}